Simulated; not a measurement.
{"formula": "C10H10Cl2HgN6O2", "space_group": "P-1", "property": "Bader charges", "method": {"name": "r²SCAN+rVV10, with Bader's analysis of the density", "program": "our DFT code", "known_error": "In our tests on over 100 crystals, our DFT code's and VASP's mean charges of an element differed by 0.01 e in the median, and by about 0.3 e at most, in perchlorates, where our DFT code's match a calculation with all the electrons."}, "notes": ["Sites are numbered by element in the order of the structure's list, and are given only where an element's atoms differ by 0.05 e or more.", "A Bader charge is not an oxidation state: in a salt it's usually smaller, and in an alloy it also counts how the atoms share the space.", "Our own script averages the atoms' charges, and gives any maximum of the density on a bond between two like atoms of a non-metal or metalloid to those atoms.", "The values leave out spin–orbit coupling.", "The remaining notes are on the crystal's structure and ground state.", "The gap in r²SCAN+rVV10 is typically 20 to 30% too narrow, by our tests."], "values": {"mean_charges_e": {"Hg": 0.96, "C": 0.76, "O": -1.25, "N": -1.3, "H": 0.28, "Cl": -0.55}, "charges_of_unlike_sites_e": {"C1": 0.55, "C2": 0.56, "C3": 0.57, "C4": 0.56, "C5": 1.58, "N1": -1.28, "N2": -1.28, "N3": -1.34, "H1": 0.15, "H2": 0.47, "H3": 0.11, "H4": 0.14, "H5": 0.52}, "mean_basin_volumes_Å3": {"Hg": 19.6, "C": 8.3, "O": 16.9, "N": 14.9, "H": 4.5, "Cl": 30.0}}, "structure": {"cell": {"a": 3.727, "b": 6.346, "c": 14.454, "alpha": 101.48, "beta": 91.63, "gamma": 97.8}, "sites": [["Hg", "1a", 0, 0, 0], ["C", "2i", 0.0951, 0.5761, 0.8101], ["C", "2i", 0.0966, 0.4751, 0.7151], ["C", "2i", 0.125, 0.138, 0.2341], ["C", "2i", 0.1304, 0.2421, 0.3284], ["C", "2i", 0.282, 0.1357, 0.4014], ["O", "2i", 0.4168, 0.9667, 0.3744], ["N", "2i", 0.0135, 0.2297, 0.1655], ["N", "2i", 0.0152, 0.4344, 0.3543], ["N", "2i", 0.2727, 0.2319, 0.4914], ["H", "2i", 0.1842, 0.5022, 0.8667], ["H", "2i", 0.153, 0.3664, 0.5113], ["H", "2i", 0.1905, 0.3185, 0.6953], ["H", "2i", 0.2156, -0.0191, 0.2138], ["H", "2i", 0.3833, 0.1634, 0.5421], ["Cl", "2i", 0.3984, 0.7581, 0.0572]], "relaxed_in": "r²SCAN+rVV10", "starting_structure": "a measured one from the Crystallography Open Database"}, "ground_state": {"method": "r²SCAN+rVV10", "program": "our DFT code", "energy_above_hull_meV_per_atom": 217, "magnetic_order": "none"}, "notes_on_the_results": {"notes": ["The remaining notes are on the crystal's structure and ground state.", "Its volume ends 7% smaller than in the measured structure from which it began. The calculation leaves out thermal and zero-point expansion."]}, "run_times": {"this_property": ["Our DFT code, r²SCAN+rVV10 single point with Bader charges (31 atoms, 120 k-points): 11 s on 16 vCPUs (AMD EPYC)."]}}